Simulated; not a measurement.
{"formula": "C24H32N10NiO10", "space_group": "P-1", "property": "magnetic ground state among collinear orders", "method": {"name": "r²SCAN+rVV10", "program": "dft", "known_error": "On insulators without a U in our tests, it told rightly whether a magnet has a net moment or is an antiferromagnet in 124 of 135, missed measured ordered moments by 0.4 μB on average, and gave an order to 9 of 22 that really have none. Its competing phases and elements may have used any of our builds. Put on one zero, their energies agreed within 0.13 meV per atom in nine of ten, but about one magnetic run in fifty ended in another state."}, "notes": ["The moments are spins alone, and a site's is that within a sphere whose radius is about 0.4 of its atom's shortest bond.", "A label such as N1 counts that element's sites, in the structure's order.", "Without a U, the gap in r²SCAN+rVV10 of a compound with moments on an open d shell can be several times too narrow."], "caution": "Some of these results are doubtful; see the notes after them.", "structure": {"cell": {"a": 8.615, "b": 9.222, "c": 9.736, "alpha": 104.45, "beta": 101.37, "gamma": 107.07}, "sites": [["Ni", "1a", 0, 0, 0], ["C", "2i", 0.0662, 0.5176, 0.3505], ["C", "2i", 0.1174, 0.581, 0.7319], ["C", "2i", 0.1402, 0.6761, 0.3575], ["C", "2i", 0.1658, 0.4518, 0.4265], ["C", "2i", 0.1924, 0.3827, 0.0586], ["C", "2i", 0.2828, 0.8415, 0.099], ["C", "2i", 0.3103, 0.7597, 0.4357], ["C", "2i", 0.3334, 0.5449, 0.5035], ["C", "2i", 0.3336, 0.2344, 0.105], ["C", "2i", 0.3578, 0.0905, 0.1156], ["C", "2i", 0.3613, 0.4774, 0.1054], ["C", "2i", 0.4563, 0.9081, 0.158], ["O", "2i", 0.028, 0.9568, 0.7843], ["O", "2i", 0.1694, 0.7269, 0.7416], ["O", "2i", 0.2077, 0.5111, 0.7848], ["O", "2i", 0.2364, 0.2114, 0.7162], ["O", "2i", 0.2514, 0.1104, 0.4279], ["N", "2i", 0.1758, 0.2311, 0.059], ["N", "2i", 0.2218, 0.9561, 0.0728], ["N", "2i", 0.4071, 0.6958, 0.5071], ["N", "2i", 0.4491, 0.3812, 0.1343], ["N", "2i", 0.5013, 0.0662, 0.1672], ["H", "2i", 0.0822, 0.0752, 0.2933], ["H", "2i", 0.0688, 0.8667, 0.7631], ["H", "2i", 0.0681, 0.7348, 0.3028], ["H", "2i", 0.0839, 0.4147, 0.0242], ["H", "2i", 0.1132, 0.3311, 0.4292], ["H", "2i", 0.1611, 0.1312, 0.7464], ["H", "2i", 0.2008, 0.719, 0.0737], ["H", "2i", 0.2395, 0.1415, 0.5282], ["H", "2i", 0.2091, 0.3084, 0.743], ["H", "2i", 0.3704, 0.8829, 0.441], ["H", "2i", 0.3669, 0.1809, 0.4372], ["H", "2i", 0.3757, 0.8492, 0.7968], ["H", "2i", 0.4116, 0.4967, 0.5662], ["H", "2i", 0.4266, 0.6013, 0.1194], ["H", "2i", 0.4187, 0.5859, 0.835], ["H", "2i", 0.4499, 0.1409, 0.8055]], "relaxed_in": "r²SCAN+rVV10", "starting_structure": "a measured one from the Crystallography Open Database"}, "values": {"magnetic_order": "ferromagnetic", "kind_of_order_is_decided_in_this_method": false, "net_moment_μB_per_formula_unit": 2.0, "magnetisation_T": 0.034, "site_moments_μB": {"Ni": 1.66, "N1": 0.04, "N2": 0.04}}, "ground_state": {"method": "r²SCAN+rVV10", "program": "dft", "energy_above_hull_meV_per_atom": 153}, "notes_on_the_results": {"notes": ["Its volume ends 7% smaller than in the measured structure from which it began. The calculation leaves out thermal and zero-point expansion.", "The magnetic order is undecided, since the lowest states are too close to rank with confidence. One of them has opposed spins and no net moment, and the values are for another. The spins lie 8.6 Å or more apart and hardly couple, so they would be paramagnetic at all but the lowest temperatures.", "This is the lowest state found from nine collinear starts. With the full k-points, and relaxed only where that promised a gain, the best other state, in which the share of Ni–Ni pairs that are opposed is all at 8.61 Å, all at 9.22 Å and all at 9.74 Å, lies within 0.1 meV per Ni of it.", "Removing the spin costs 1.9 eV with no atom moved, so that wasn't relaxed."]}}